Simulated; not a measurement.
{"material": "amorphous Sb₁₃Ge₉S₇₈", "family": "infrared chalcogenide glasses", "design": {"base": "S", "second": "Sb", "second_percent": 13, "third": "Ge", "third_percent": 9, "fourth": null, "fourth_percent": 0}, "nominal_atomic_percent": {"Ge": 9.0, "S": 78.0, "Sb": 13.0}, "method": "One cell of this glass, which learned potentials quenched from the melt and DFT then relaxed. One cell's values scatter about the glass's. The melts were cooled under a load, which was chosen to bring six trial glasses near their measured densities. So fast a quench leaves more disorder than a real glass has, and the composition may really crystallise or unmix. VASP then calculated the cells in r²SCAN+rVV10 at one k-point, without spin. A cell counts as relaxed if no force is over 0.15 eV/Å. A learned potential proposes how the ions follow a strain or a field, and directions in which it slides are pinned. That can leave one cell's modulus a fifth too high. The moduli are Voigt's averages, an upper bound. Neighbours are counted within 0.4 Å of the sum of their covalent radii but not across four-membered rings, and their means are over the atoms. The mean bond length averages each kind of bond's median. The formation energy is from the elements' crystals and molecules, whose runs had their own cutoff and k-meshes, with no correction. The electrons' responses are plain r²SCAN's. The spectrum is of independent electrons on a finer mesh, with the empty bands raised by HSE06's shift. Tauc's line is fitted where α is 100,000 to 400,000 per cm. The index is at 1550 nm, from that spectrum alone. The index leaves out the defects' absorption, below the Tauc gap or under 0.25 eV in r²SCAN. A nearly gapless cell's index can be a fifth from the others'.", "check_against_measurements": {"summary": "Against measurements on chalcogenide films and glasses, this method's mean error, and its root-mean-square error in a change, were: density 3% low and 4% (32 cases, and 1 with no value); Young's modulus 14% low and 20% (32 cases); index 7% high and 11% (18 cases); dielectric constant κ 4% high and 24% (8 cases, and 2 with no value); Tauc gap 22% low and 29% (27 cases). Over amorphous materials of all sorts, they were 1% high and 2% for 50 bond lengths, and 1% high and 13% for 53 coordination numbers. Between like materials the Tauc gap did no better than predicting no change. There were too few cases to judge dielectric constant κ. No formation energy or thermal conductivity was compared.", "properties": {"density": {"bar": "met", "least_change_taken_as_resolved": "10%"}, "Young's modulus": {"bar": "missed, with an error in a change of 20%, against a bar of 13% and 44% for predicting no change", "least_change_taken_as_resolved": "22%"}, "refractive index": {"bar": "missed, with an error in a change of 11%, against a bar of 3.5% and 22% for predicting no change", "least_change_taken_as_resolved": "13%"}, "mean bond length": {"bar": "missed, with an error in a change of 2.7% among films, against a bar of 2% and 22% for predicting no change", "least_change_taken_as_resolved": "4%"}, "mean coordination number": {"bar": "missed, with an error in a change of 13% (15% among films), against a bar of 10% and 69% for predicting no change", "least_change_taken_as_resolved": "17%"}}, "failed": {"Tauc gap, between like materials": "an error in a change of 29%, against a bar of 9% and 24% for predicting no change"}}, "atoms_in_the_cell": {"Ge": 9, "S": 76, "Sb": 12}, "density_g_per_cm3": 2.766, "youngs_modulus_gpa": 9.502, "mean_coordination": 2.33, "mean_bond_length_angstrom": 2.263, "formation_energy_ev_per_atom": -0.09, "bulk_modulus_gpa": 9.509, "shear_modulus_gpa": 3.563, "failures": [], "structure_from_the_learned_potential": {"cubic_cell_side_angstrom": 13.814, "positions_angstrom": {"Ge": [[6.438, 9.288, 1.352], [11.302, 3.1, 7.404], [10.269, 6.231, 7.848], [1.238, 8.011, 3.555], [1.646, 0.756, 0.14], [4.534, 7.135, 3.34], [4.183, 1.455, 1.486], [11.878, 8.558, 3.941], [4.061, 13.259, 7.38]], "S": [[2.737, 13.621, 1.855], [2.937, 13.06, 5.441], [2.554, 8.788, 13.26], [9.725, 7.222, 12.997], [12.591, 2.307, 5.784], [11.731, 3.049, 2.204], [8.466, 2.008, 2.426], [9.199, 3.496, 6.647], [1.961, 8.484, 9.879], [9.635, 5.346, 5.86], [4.175, 6.023, 5.199], [3.965, 5.666, 1.731], [1.668, 10.394, 0.363], [0.936, 7.711, 5.758], [12.023, 4.944, 8.412], [10.705, 8.393, 7.52], [13.326, 11.359, 8.887], [11.148, 1.359, 8.849], [9.076, 9.193, 8.661], [8.964, 10.493, 11.567], [12.839, 6.613, 1.439], [0.651, 6.058, 2.523], [12.884, 1.419, 9.897], [4.643, 2.78, 3.228], [12.767, 7.224, 5.602], [0.065, 3.555, 12.27], [6.028, 8.109, 13.276], [9.109, 4.097, 12.446], [8.603, 6.639, 0.761], [8.47, 10.176, 1.265], [3.2, 8.922, 3.193], [12.335, 9.543, 13.422], [1.445, 13.53, 12.021], [10.232, 9.904, 4.473], [10.578, 12.479, 0.136], [7.987, 13.719, 10.018], [4.348, 6.434, 8.42], [11.635, 12.843, 6.18], [13.292, 0.673, 0.685], [10.116, 2.541, 3.44], [3.802, 5.7, 11.893], [12.93, 7.956, 12.25], [4.96, 10.948, 1.191], [10.649, 5.412, 12.517], [11.186, 6.848, 2.625], [6.055, 0.728, 0.596], [0.715, 5.14, 11.004], [11.166, 13.37, 12.24], [11.998, 8.209, 10.466], [5.334, 11.118, 13.006], [6.409, 8.758, 6.614], [5.247, 9.597, 10.147], [6.749, 6.25, 13.785], [8.226, 1.26, 11.567], [8.932, 11.025, 7.98], [8.13, 13.702, 2.688], [6.57, 8.004, 3.18], [8.88, 13.19, 4.488], [1.018, 13.601, 5.892], [2.552, 3.542, 7.072], [13.19, 1.65, 2.497], [13.591, 9.607, 3.023], [4.957, 0.217, 11.083], [4.447, 2.928, 6.628], [13.747, 3.935, 5.213], [6.23, 3.88, 9.871], [1.769, 3.183, 5.114], [2.912, 2.606, 13.81], [2.58, 12.804, 8.979], [5.723, 11.847, 7.303], [2.609, 4.65, 10.553], [13.807, 10.923, 13.065], [5.448, 4.283, 2.083], [12.253, 2.728, 11.466], [8.715, 6.187, 9.385], [4.992, 1.462, 7.934]], "Sb": [[6.106, 6.345, 6.739], [13.706, 8.911, 8.785], [11.068, 12.198, 3.9], [2.785, 1.017, 10.369], [4.474, 9.708, 7.788], [5.733, 6.308, 10.437], [5.908, 2.081, 12.31], [8.676, 3.696, 10.02], [8.15, 11.926, 13.387], [10.01, 12.21, 10.225], [13.64, 11.485, 6.445], [3.136, 10.254, 11.306]]}}, "structure_relaxed_by_dft": {"cubic_cell_side_angstrom": 13.98, "positions_angstrom": {"Ge": [[6.439, 9.102, 1.562], [11.382, 3.251, 7.528], [10.18, 6.366, 7.94], [1.383, 8.163, 3.797], [1.642, 0.712, 0.058], [4.631, 7.0, 3.596], [4.191, 1.397, 1.477], [12.21, 8.941, 3.887], [4.009, 13.133, 7.498]], "S": [[2.846, 13.599, 1.619], [2.754, 13.181, 5.631], [2.628, 8.736, 13.284], [9.771, 7.244, 13.101], [12.764, 2.556, 5.941], [12.521, 3.728, 2.036], [9.323, 2.677, 2.009], [9.306, 3.582, 6.622], [1.736, 8.801, 9.834], [9.596, 5.502, 5.938], [4.278, 5.759, 5.373], [3.984, 5.655, 1.892], [1.697, 10.267, 0.302], [0.793, 7.733, 5.928], [11.976, 5.147, 8.554], [10.55, 8.54, 7.45], [13.194, 11.822, 9.039], [11.132, 1.492, 8.973], [8.988, 9.383, 8.631], [8.575, 10.535, 11.93], [13.395, 7.255, 1.336], [0.774, 6.362, 2.57], [12.873, 1.358, 9.998], [4.479, 2.684, 3.293], [12.78, 7.419, 5.54], [0.001, 3.45, 12.409], [6.147, 7.95, 13.594], [9.267, 4.125, 12.433], [8.825, 6.556, 0.77], [8.427, 10.086, 1.545], [3.457, 8.915, 3.743], [12.492, 9.585, 13.311], [1.256, 13.725, 12.084], [10.607, 10.36, 4.428], [10.81, 12.0, 0.201], [8.07, 13.88, 10.208], [4.267, 6.453, 8.641], [11.507, 13.355, 6.106], [13.506, 0.846, 0.835], [10.826, 3.499, 3.152], [3.696, 5.545, 12.096], [13.008, 8.014, 12.063], [4.933, 10.757, 1.461], [10.73, 5.517, 12.403], [11.601, 7.425, 2.304], [6.236, 0.896, 0.786], [0.63, 5.021, 11.095], [11.143, 13.231, 12.668], [12.016, 8.395, 10.342], [5.531, 11.102, 13.511], [6.44, 8.575, 6.781], [5.163, 9.541, 10.281], [6.91, 6.121, 0.123], [8.258, 1.311, 11.682], [9.231, 11.303, 8.375], [9.806, 0.739, 1.627], [6.703, 7.749, 3.336], [9.265, 13.545, 3.259], [1.011, 0.087, 6.25], [2.752, 3.478, 7.293], [13.691, 2.088, 2.472], [0.103, 9.932, 3.262], [4.931, 13.914, 11.51], [4.553, 2.66, 6.823], [0.062, 4.163, 5.54], [6.158, 3.887, 9.992], [1.835, 3.31, 5.355], [2.949, 2.545, 13.93], [2.604, 12.704, 9.181], [5.622, 11.67, 7.275], [2.526, 4.537, 10.692], [0.085, 10.889, 13.135], [5.398, 4.196, 2.217], [12.343, 2.656, 11.629], [8.637, 6.305, 9.499], [5.013, 1.121, 8.103]], "Sb": [[6.098, 6.17, 7.033], [13.657, 9.399, 8.712], [11.493, 12.609, 3.765], [2.881, 0.802, 10.501], [4.436, 9.501, 7.893], [5.612, 6.257, 10.696], [5.889, 1.924, 12.52], [8.609, 3.783, 10.046], [8.001, 11.908, 13.948], [9.828, 12.187, 10.759], [13.548, 12.075, 6.61], [3.054, 10.293, 11.375]]}}, "run_times": ["melt and quench on a learned NEP in LAMMPS, and an anneal on PET-MAD-S 1.6, 6 runs (97 to 103 atoms): 1,165 to 1,526 s each on 4 vCPUs (AMD EPYC).", "r²SCAN+rVV10 relaxation in VASP, 6 runs (97 to 103 atoms): 611 to 2,770 s each on 16 vCPUs (AMD EPYC).", "r²SCAN response to a field in VASP, 3 runs (97 to 103 atoms): 1,322 to 3,259 s each on 16 vCPUs (AMD EPYC, Intel Xeon).", "r²SCAN+rVV10 force constants in VASP, 2 runs (97 atoms): 309 to 866 s each on 16 vCPUs (AMD EPYC).", "r²SCAN+rVV10 elastic constants in VASP, 6 runs (97 to 103 atoms): 946 to 1,692 s each on 16 vCPUs (AMD EPYC, Intel Xeon).", "HSE06 levels in VASP, 4 runs (97 to 103 atoms): 133 to 172 s each on 16 vCPUs (AMD EPYC).", "r²SCAN optical spectrum in VASP, 4 runs (97 to 103 atoms): 382 to 423 s each on 16 vCPUs (AMD EPYC, Intel Xeon).", "r²SCAN response to a field in VASP, with no result: 92 s on 16 vCPUs (AMD EPYC).", "r²SCAN+rVV10 force constants in VASP, with no result: 398 s on 16 vCPUs (AMD EPYC)."]}